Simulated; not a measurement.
{"formula": "MgTaCo4", "space_group": "F-43m", "property": "plasma frequency and Fermi velocity", "method": {"name": "r²SCAN", "program": "The DFT code and BoltzTraP2 26.3.1", "known_error": "In our tests on 28 metals, its plasma frequencies missed the measured ones by 13% in the median and were mostly too high, most of all in the magnets Fe and FeSn, at 1.7 and 2.6 times the measured."}, "notes": ["BoltzTraP2 interpolated the bands from 220 irreducible k-points. The sums over the Fermi surface are at 300 K, without spin–orbit coupling. The plasma frequency is Drude's, unscreened. All electrons are taken to have one mean free path λ, which isn't calculated. Correlations that make electrons heavier are left out.", "These are the figures of the magnetic order that is given, and can change much with that order.", "The remaining notes are on the crystal's structure and ground state.", "r²SCAN puts the magnetic metals Cr, Fe and Co too low in energy beside many of their compounds, so one that has been made can seem unstable, most of all where that element is among its competing phases.", "r²SCAN can give a metal moments that are too large, or that the real one lacks, and can choose the wrong order."], "values": {"plasma_frequency_eV": 3.24, "rms_fermi_velocity_1e5_m_per_s": 2.26, "resistivity_times_mean_free_path_1e-16_ohm_m2": 11.7, "spin_polarisation_of_current_percent": 1}, "structure": {"cell": {"a": 6.735}, "sites": [["Mg", "4a", 0, 0, 0], ["Ta", "4c", 0.25, 0.25, 0.25], ["Co", "16e", 0.6244, 0.6244, 0.6244]], "relaxed_in": "r²SCAN", "starting_structure": "a calculated one from the Alexandria database"}, "ground_state": {"method": "r²SCAN", "program": "dft", "energy_above_hull_meV_per_atom": 46, "magnetic_order": "ferromagnetic"}, "notes_on_the_results": {"notes": ["The mean plasma frequency is 2.30 eV for the majority spin and 2.27 eV for the minority spin, which add in squares. In these sums the two spins have 0.20 and 0.80 states per eV and atom, with root-mean-square velocities of 3.57 and 1.77 × 10⁵ m/s. With one relaxation time, the current's spin polarisation is 1%, in favour of the majority spin."]}, "run_times": {"this_property": ["r²SCAN single point with band energies, 2 runs (6 atoms, 12×12×12 k-mesh, spin-polarised): 25 s (bands at 45 k-points) and 36 s (bands at 104 k-points) on 4 vCPUs (AMD EPYC).", "r²SCAN single point with band energies, 3 runs (6 atoms, 12×12×12 k-mesh, spin-polarised): from 16 s (bands at 220 k-points) to 19 s (bands at 320 k-points) on 16 vCPUs (AMD EPYC), summing to 54 s.", "BoltzTraP2, band interpolation and Boltzmann transport, 3 runs (6 atoms): from 10 s (11 bands, 45 irreducible k-points) to 11 s (12 bands, 220 irreducible k-points) on 4 vCPUs (AMD EPYC), summing to 31 s.", "Together these used 21 vCPU-minutes."]}}